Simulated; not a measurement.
{"formula": "LaCu3Zn2", "space_group": "Cmcm", "property": "relaxed structure and formation energy", "method": {"name": "r²SCAN", "program": "dft", "known_error": "On alloys and other crystals with few anions or none in our tests, it missed measured formation enthalpies by 0.05 eV per atom and volumes by 1.5% on average. Its competing phases and elements may have used any of our builds. Put on one zero, their energies agreed within 0.13 meV per atom in nine of ten, but about one magnetic run in fifty ended in another state."}, "notes": ["A learned potential took the relaxation's first steps, and DFT finished it. No distortion of lower symmetry was looked for, except any that an order of spins or orbitals brings, so the crystal may be unstable against one.", "The hull is built from a list of measured and predicted phases of these elements, in the same method. Most of those were relaxed by a learned potential and then loosely by DFT, which in a few left the potential's cell as it was.", "In our tests the cohesive energies of 22 transition metals missed by 0.4 eV per atom on average, and a compound carries its elements' errors in proportion.", "The states at the Fermi level are averaged over about 0.1 eV.", "A label such as Cu1 counts that element's sites, in the structure's order.", "The formation energy is relative to double hcp La, fcc Cu and hcp Zn."], "values": {"formation_energy_eV_per_atom": -0.241, "energy_above_hull_meV_per_atom": 14, "cohesive_energy_eV_per_atom": 3.33, "band_gap_eV": 0.0, "states_at_fermi_level_per_eV_per_atom": 0.37, "unenhanced_sommerfeld_coefficient_mJ_per_K2_per_mol_of_atoms": 0.88, "density_g_per_cm3": 7.57, "volume_Å3_per_atom": 16.83, "magnetic_order": "none", "dimensions_of_bonding": 3, "is_polar": false, "nearest_neighbours_Å": {"Cu–Cu": 2.43, "Cu–Zn": 2.47, "La–Cu": 3.1}, "neighbours": {"La": "11 Cu (9 at 3.10 to 3.21 and 2 at 3.88 Å), 8 Zn (4 at 3.41 and 4 at 3.53 Å) and 2 La at 4.02 Å", "Cu1": "4 Cu (2 at 2.43 and 2 at 2.77 Å), 4 Zn at 2.53 Å and 3 La (1 at 3.10 and 2 at 3.21 Å)", "Cu2": "3 Cu (1 at 2.43 and 2 at 2.86 Å), 4 Zn (2 at 2.47 and 2 at 2.57 Å) and 4 La (2 at 3.11, 1 at 3.15 and 1 at 3.88 Å) [1 more Cu at 3.57 Å]", "Zn": "6 Cu (2 at 2.47, 2 at 2.53 and 2 at 2.57 Å), 2 Zn at 2.53 Å and 2 La at 3.41 Å"}, "lowest_mixture_of_other_formulas": [{"formula": "La2Cu5Zn5", "space_group": "Pmmm", "share_of_atoms": 0.714, "formation_energy_eV_per_atom": -0.285, "structure_is_from": "Alexandria"}, {"formula": "LaCu5Zn", "space_group": "Pnma", "share_of_atoms": 0.25, "formation_energy_eV_per_atom": -0.18, "structure_is_from": "Alexandria"}, {"formula": "LaCu2", "space_group": "P6/mmm", "share_of_atoms": 0.036, "formation_energy_eV_per_atom": -0.195, "structure_is_from": "the Materials Project"}], "energy_above_that_mixture_meV_per_atom": 14}, "structure": {"cell": {"a": 9.732, "b": 8.201, "c": 5.062}, "sites": [["La", "4c", 0, 0.1908, 0.25], ["Cu", "4c", 0, 0.5688, 0.25], ["Cu", "8g", 0.1836, 0.7702, 0.25], ["Zn", "8e", 0.283, 0, 0]], "relaxed_in": "r²SCAN", "before_relaxation": {"source": "a calculated one from the Alexandria database", "space_group": "Cmcm", "cell": {"a": 9.768, "b": 8.354, "c": 5.106}, "sites": [["La", "4c", 0, 0.1925, 0.25], ["Cu", "4c", 0, 0.567, 0.25], ["Cu", "8g", 0.1818, 0.7702, 0.25], ["Zn", "8e", 0.2809, 0, 0]]}}, "notes_on_the_results": {"notes": ["Another structure of this formula, one built by analogy with a form of LaCu₃Al₂, in space group Cmmm, lies 14 meV per atom below the crystal. That structure has a formation energy of −0.255 eV per atom and 16.4 Å³ per atom, and is listed with 6 atoms in its primitive cell. On its own mesh of k-points, that structure's gap is zero in r²SCAN.", "The relaxed crystal is itself among the listed phases, one from Alexandria.", "No lower state came from starting with parallel or opposed spins."]}, "run_times": {"relaxation_and_ground_state": ["The learned potential PET-MAD, first guess at the structure, which DFT may not use (12 atoms): 23 s on 4 vCPUs (AMD EPYC).", "r²SCAN single point, 8 runs (12 atoms): from 12 s (180 k-points, light settings) to 61 s (180 k-points, spin-polarised, light settings) on 4 vCPUs (Intel Xeon), summing to 3.7 min.", "r²SCAN single point, 5 runs: from 9 s (12 atoms, 448 k-points) to 44 s (24 atoms, 96 k-points, spin-polarised, light settings) on 16 vCPUs, summing to 2.2 min.", "r²SCAN relaxation, 2 runs (12 atoms): 10 s (192 k-points, 6 steps) and 16 s (448 k-points, 5 steps) on 16 vCPUs (AMD EPYC).", "r²SCAN single point with band energies (12 atoms, 216 k-points, bands at 185 k-points): 12 s on 16 vCPUs (AMD EPYC).", "Together these used 62 vCPU-minutes."]}}